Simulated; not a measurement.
{"formula": "CuInTe2", "space_group": "I-42d", "property": "the electronic and static permittivities, Born charges and optical vibrations at Γ", "method": {"name": "the dielectric response, starting from the crystal as relaxed in LDA", "program": "our DFT code", "as_run": ["Our DFT code calculated the response to a field and the vibrations at Γ by perturbation theory in LDA, for the relaxed crystal. The k-mesh may be coarse for the vibrations. It wasn't refined further, since a small error in their forces would change the static permittivity by under 4%."], "in_general": "Perturbation theory gives the electronic permittivity and, except in most magnets, the Born charges. Where it can't take the ground state's functional, another stands in. Harmonic vibrations give the ions' part. Against measurements, r²SCAN's electronic permittivity was typically 5% off (HSE06's 2%), at worst 31% high or 66% low, and the top frequency 3%. Across 120 crystals, r²SCAN's static permittivity was typically 4% off below 20, and 21% above. Our DFT code gives the electrons' response and force constants. A repeat uses VASP. Our own scripts take slopes where runs give only forces or Berry phases, impose symmetry and sum rules, find the modes, and apply Gonze and Lee's formulas.", "caveats": ["In our tests r²SCAN's ε∞ was 7% above measurement in GaAs, but 29% in Cu₂O, whose band edge has d states."]}, "notes": ["Our DFT code calculated the response to a field and the vibrations at Γ by perturbation theory in LDA, for the relaxed crystal. The k-mesh may be coarse for the vibrations. It wasn't refined further, since a small error in their forces would change the static permittivity by under 4%."], "caution": "Some of these results are doubtful; see the notes after them.", "structure": {"cell": {"a": 6.114, "c": 12.246}, "sites": [["Cu", "4a", 0, 0, 0], ["In", "4b", 0, 0, 0.5], ["Te", "8d", 0.2121, 0.25, 0.125]], "relaxed_in": "LDA", "starting_structure": "a measured one from the Crystallography Open Database"}, "values": {"electronic_permittivity": null, "static_permittivity": null, "refractive_index": null, "birefringence": null, "lowest_optical_vibration_at_Γ_in_cm⁻¹": null, "highest_vibration_at_Γ_without_the_longitudinal_shift_in_cm⁻¹": null, "highest_vibration_at_Γ_with_the_longitudinal_shift_in_cm⁻¹": null}, "notes_on_the_results": {"notes": ["This tool's values are printed only as calculated, and are too unsure to count as results. In LDA the gap is only 0.05 eV, which is under the limit that we set for relying on the response to a field. The response to a field didn't converge with the k-points. Our DFT code puts the error of ε∞ at 36.", "Electronic permittivity ε∞, with the ions held: 15.85 in the plane of a and b and 15.15 along c, with a mean of 15.61. Well below the gap and above the vibrations, the mean gives a refractive index of 3.952, and the birefringence is 0.089, with the lower index for a field along c. In LDA, whose gaps are usually too narrow, the least direct gap is only 0.05 eV, so the index and the figures that follow from it may be too large. In our tests r²SCAN's ε∞ was 7% above measurement in GaAs, but 29% in Cu₂O, whose band edge has d states.", "Born charges in e, as means over directions: Cu +0.80, In +2.70, Te −1.75 (principal values −2.47, −1.46 and −1.32).", "Static permittivity, with the ions free and the cell held: 17.7 in the plane of a and b and 17.8 along c, with a mean of 17.7. Of the 2.10 that the ions add to the mean, 0.64 comes from the vibration at 165 cm⁻¹ (kinetic energy 54% Te and 42% In), 0.59 from that at 167 cm⁻¹ (50% In and 50% Te) and 0.52 from that at 176 cm⁻¹ (44% Te, 33% In and 24% Cu). The lowest vibration that adds 0.1 or more is at 63 cm⁻¹ (45% Te, 31% In and 25% Cu), and adds 0.18. The polar vibrations' mean frequency, weighted by what each adds and taken over inverse squares, is 132 cm⁻¹.", "Optical vibrations at Γ, without the longitudinal shift, in cm⁻¹: 49* (×2), 63*, 66* (×2), 69, 131, 132, 145* (×2), 147, 157, 165*, 167* (×2), 176* (×2), 180* (×2), 181, 189*. Those marked * are infrared-active. The lowest one's kinetic energy is 50% Te, 36% In and 13% Cu, and the highest one's 57% Cu and 43% Te. With the field that a long polar wave brings, the highest frequency in any direction is 191 cm⁻¹."], "on_the_method": {"caveats": ["This tool's values are printed only as calculated, and are too unsure to count as results.", "In LDA, whose gaps are usually too narrow, the least direct gap is only 0.05 eV, so the index and the figures that follow from it may be too large."]}}, "run_times": {"this_calculation": ["Our DFT code, LDA DFPT Γ-point phonons, permittivity and Born charges with their ground state (8 atoms, 200 k-points, 800-point k-mesh for the field's response in a reduced basis): 7.3 min on 16 vCPUs (Intel Xeon).", "Our DFT code, LDA DFPT permittivity and Born charges with their ground state (8 atoms, 800 k-points, 1,920-point k-mesh for the field's response in a reduced basis): 5.4 min on 32 vCPUs (AMD EPYC).", "Together these used 4.8 vCPU-hours."]}}